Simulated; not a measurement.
{"formula": "LaAl3", "space_group": "P6_3/mmc", "property": "relaxed structure and ground state", "method": {"name": "vdW-DF-cx", "program": "VASP 6.6.1", "in_general": "The crystal is relaxed with density functional theory in VASP, a plane-wave PAW code, using vdW-DF-cx, a nonlocal van der Waals functional, with spin. DFT starts from a learned potential's guess (PET-MAD or PET-OMat) where that lies near the starting structure, and from the starting structure too where the guess goes far. A few collinear magnetic orders are tried wherever a moment survives, and the relaxation keeps the starting symmetry unless such an order lowers it. All this is at 0 K, for perfectly ordered crystals, without zero-point energy, spin–orbit coupling or a Hubbard U. VASP gives the energies, forces and stresses, and our own optimiser moves the atoms and the cell, with the stress corrected for the finite cutoff."}, "structure": {"cell": {"a": 6.635, "c": 4.598}, "sites": [["La", "2c", "1/3", "2/3", 0.25], ["Al", "6h", 0.8604, 0.7208, 0.25]], "relaxed_in": "vdW-DF-cx", "starting_structure": "a calculated one from the Materials Project", "before_relaxation": {"space_group": "P6_3/mmc", "cell": {"a": 6.695, "c": 4.622}, "sites": [["La", "2c", "1/3", "2/3", 0.25], ["Al", "6h", 0.8645, 0.729, 0.25]]}}, "values": {"volume_Å3_per_atom": 21.91, "density_g_per_cm3": 4.17, "formation_energy_eV_per_atom": -0.452, "band_gap_eV": 0.0, "magnetic_order": "none"}, "notes_on_the_results": {"notes": ["Relaxed LaAl₃: space group P6_3/mmc, 8 atoms in the primitive cell, 21.91 Å³ per atom, 4.17 g/cm³", "Neighbours: La has 12 Al (6 at 3.20 and 6 at 3.33 Å) [distorted anticuboctahedron]. Al has 6 Al (2 at 2.78 and 4 at 2.80 Å) and 4 La (2 at 3.20 and 2 at 3.33 Å).", "Formation energy: −0.452 eV per atom, from double hcp La (space group P6_3/mmc) and fcc Al (space group Fm-3m).", "Magnetism: no moments survive from a start with parallel spins.", "Band gap (vdW-DF-cx): none, so it is a metal. The density of states at the Fermi level, averaged over about 0.1 eV, is 0.38 per eV per atom."]}, "run_times": {"this_calculation": ["VASP, vdW-DF-cx single point, 2 runs (8 atoms): 31 s (36 k-points, spin-polarised, light settings) and 2.2 min (324 k-points) on 16 vCPUs.", "The learned potential PET-OMat, finite-difference Hessian to precondition DFT's relaxation, 2 runs (8 atoms): 6 to 8 s each on 4 vCPUs (AMD EPYC).", "VASP, vdW-DF-cx relaxation, 2 runs (8 atoms): 2.2 min (175 k-points, 5 steps) and 2.9 min (324 k-points, 4 steps) on 16 vCPUs (AMD EPYC).", "VASP, vdW-DF-cx single point with band energies (8 atoms, 324 k-points, bands at 78 k-points): 66 s on 16 vCPUs (AMD EPYC).", "Together these used 2.4 vCPU-hours."]}}